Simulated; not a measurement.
{"formula": "AgTe", "space_group": "Pnma", "property": "an insulator's optical gap, which is its quasiparticle gap less the exciton's binding", "method": {"name": "G₀W₀ with the Wannier–Mott model, starting from the crystal as relaxed in r²SCAN+rVV10", "program": "dft", "as_run": ["Optical gap by G₀W₀, with the Wannier–Mott model in place of the Bethe–Salpeter equation, in the DFT code, from r²SCAN's states on its structure from r²SCAN+rVV10. Spin–orbit coupling, phonons and the ions' screening are left out."], "by_quantity": ["optical gap: G₀W₀ and the Wannier–Mott model, for the lowest exciton, which may be dark or indirect; with the binding by the Wannier–Mott model"], "in_general": "The lowest singlet exciton's binding energy is taken off G₀W₀'s gap from r²SCAN, which copper can make 1 eV too low. Spin–orbit coupling, phonons and the ions' screening are left out. The result missed 45 measured optical gaps above 3 eV by 0.4 eV on average, against HSE06's 0.8. It was 0.3 eV too high in d⁰ and f⁰ oxides under 5 eV, probably partly because our basis is incomplete, and averaged 0.3 too low above 5 eV. The DFT code calculates the quasiparticle levels and solves the equation. Our own scripts extrapolate both in k-points and basis, subtract the binding from the gap, and use the Wannier–Mott formula for an exciton that is too wide.", "caveats": ["No parameter was fitted to measurement, but r²SCAN is G₀W₀'s usual start here because it came nearest to measured gaps in tests, which may have included this crystal."]}, "notes": ["Optical gap by G₀W₀, with the Wannier–Mott model in place of the Bethe–Salpeter equation, in the DFT code, from r²SCAN's states on its structure from r²SCAN+rVV10. Spin–orbit coupling, phonons and the ions' screening are left out."], "structure": {"cell": {"a": 19.889, "b": 8.942, "c": 4.656}, "sites": [["Ag", "4c", 0.0579, 0.25, 0.2106], ["Ag", "4c", 0.3457, 0.25, 0.2152], ["Ag", "8d", 0.0688, 0.0039, 0.6088], ["Te", "4c", 0.2402, 0.25, 0.8106], ["Te", "4c", 0.4747, 0.25, 0.7989], ["Te", "8d", 0.1586, 0.0227, 0.069]], "relaxed_in": "r²SCAN+rVV10", "starting_structure": "a measured one from the Crystallography Open Database"}, "values": {"optical_gap_by_G₀W₀_and_the_Wannier–Mott_model_in_eV": "0.76 (with the binding by the Wannier–Mott model)", "energy_of_the_lowest_direct_exciton_by_G₀W₀_and_the_Wannier–Mott_model_in_eV": 0.79, "excess_of_the_least_direct_gap_over_the_band_gap_by_G₀W₀_before_the_exciton_in_eV": 0.03, "binding_energy_of_the_exciton_that_the_optical_gap_counts_in_eV": "0.01 (by the Wannier–Mott model)", "band_gap_by_G₀W₀_before_the_exciton_in_eV": 0.77, "is_found_to_have_a_dark_or_weak_lowest_exciton_with_no_bright_line_within_0.4_eV_(counted_as_no_if_its_brightness_isn't_calculated)": false}, "notes_on_the_results": {"notes": ["Band gap by G₀W₀: 0.77 eV, indirect, from a point near k = (0, 0, 0.11) to Γ. At their nearest, the two edges' k-points lie 0.15 Å⁻¹ apart. The least direct gap is 0.80 eV, at Γ. Here k is in the reciprocal axes of the conventional cell.", "The bands' curvature at r²SCAN's least direct gap suggests an exciton with a radius of 53 Å, too wide for the equation's k-meshes, so the equation wasn't tried. The Wannier–Mott model stands in, with r²SCAN's masses and an electronic permittivity of 20.19 by perturbation theory. It gives a binding energy of 0.01 eV. The exciton's brightness isn't calculated.", "Optical gap: 0.76 eV, with a numerical error of about 0.06 eV. The binding energy is taken off the band gap, which lies a little under the least direct one."], "on_the_method": {"caveats": ["The bands' curvature at r²SCAN's least direct gap suggests an exciton with a radius of 53 Å, too wide for the equation's k-meshes, so the equation wasn't tried. The Wannier–Mott model stands in, with r²SCAN's masses and an electronic permittivity of 20.19 by perturbation theory. It gives a binding energy of 0.01 eV."], "uncertainty_of_the_calculation": {"optical gap": "0.06 eV"}}}, "run_times": {"this_calculation": ["G₀W₀@r²SCAN quasiparticle energies with their ground state, 3 runs (32 atoms): from 48 s (2 k-points, 2,161 bands, 100 eV screening cutoff) to 3.6 min (2 k-points, 2,303 bands, 105 eV screening cutoff) on 16 vCPUs (Intel Xeon), summing to 5.7 min.", "G₀W₀@r²SCAN quasiparticle energies with their ground state, 3 runs (32 atoms): from 2.1 min (8 k-points, 2,161 bands, 100 eV screening cutoff) to 11 min (2 k-points, 8,164 bands, 260 eV screening cutoff) on 60 vCPUs (AMD EPYC), summing to 16 min.", "r²SCAN+rVV10 single point with band energies (32 atoms, 30 k-points, bands at 2 k-points): 20 s on 16 vCPUs (Intel Xeon).", "r²SCAN single point (32 atoms, 12 k-points): 37 s on 4 vCPUs (Intel Xeon).", "r²SCAN single point (32 atoms, 48 k-points): 31 s on 16 vCPUs (Intel Xeon).", "r²SCAN single point with band energies, 4 runs (32 atoms): from 21 s (30 k-points, bands at 2 k-points) to 56 s (48 k-points, bands at 53 k-points) on 16 vCPUs, summing to 2.5 min.", "r²SCAN DFPT permittivity and Born charges with their ground state (32 atoms, 100 k-points, 1,584-point k-mesh for the field's response in a reduced basis): 36 min on 32 vCPUs (AMD EPYC).", "r²SCAN+SOC single point with band energies (32 atoms, 20 k-points, with a search for the band edges over many further k-points): 63 s on 16 vCPUs (AMD EPYC).", "Together these used 38 vCPU-hours."]}}